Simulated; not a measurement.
{"material": "amorphous SiO₂/largely crystalline HfO₂ with an oxide layer of 75% Ti and 25% Lu", "family": "dipole layers between amorphous silica and largely crystalline hafnia", "design": {"dopant": "Ti", "codopant": "Lu", "share": 25}, "added_cations_1e14_per_cm2": {"Lu": 1.81, "Ti": 5.44}, "method": "Learned potentials made this structure. NEP89 quenched the two films, and PET-MAD relaxed them, and then, with every mass set to 25 u, melted the middle of the stack at 5000 K, held it at 3200 K for 4.5 ps, cooled it to 1400 K in 9 ps and then to 100 K, and relaxed it. r²SCAN at 500 eV (PAW, Γ point, dipole correction) then relaxed it for up to 12 steps, towards 0.12 eV/Å. Atoms tagged 0 stayed where the potentials put them, and those tagged 2 moved as one body. The undoped stacks' and crystalline oxides' values were calculated beforehand in the DFT code, with the same PAW files. A threshold shift is the vacuum step of a blank, which is the same stack with a layer of HfO₂, less this stack's.", "check_against_measurements": "This method missed its check: for six elements, differences between mean shifts were 0.32 V off, where 0.25 was allowed and predicting no change gives 0.44. That supports a large change's direction, and not its size. The other quantities are unchecked. No measured shift was compared for Lu. Measured with Ti alone, in other stacks: about +0.25 V for 1 nm of its oxide (Maeng et al., Applied Physics Letters 96, 082905, 2010).", "limits": "There is no silicon channel, gate metal or fixed charge, and the layer was put at the interface by hand. The potentials have no explicit long-range electrostatics. PET-MAD's energies favour large dipoles more than r²SCAN's do, so it probably exaggerates differences between layers. The slab's free faces can set its gap. The melt's height is fixed by an assumed volume for each oxide, which the added thickness mostly repeats.", "note": "This is one small glass. Its step scatters from glass to glass by 0.6 to 1.2 V, depending on the layer, so only the mean of many is a prediction. A state's shares are as the DFT code divides it among the atoms, and another division would give other shares.", "zero_of_the_shifts": "The blank only adds HfO₂ to HfO₂, which should shift nothing, yet its vacuum step lies 0.26 ± 0.05 V from that of the stack with no layer, for an unknown cause. So the zero of these shifts is unsure by about that much, and those from the blank were mostly more negative than the measured ones. This layer's mean shift is negative from the blank and positive from the stack with no layer, so the calculation doesn't show which way it moves a threshold.", "threshold_shift_of_all_cells_V": {"mean": -0.099, "standard_error": 0.064, "cells": 126, "mean_from_the_stack_with_no_layer": 0.167}, "r2SCAN": {"vacuum_step_hafnia_less_silica_eV": -1.586, "slab_gap_eV": 2.946, "highest_filled_state_shares": {"O": 0.94, "Si": 0.0, "Hf": 0.04, "Ti": 0.01, "Lu": 0.01}, "lowest_empty_state_shares": {"O": 0.2, "Si": 0.0, "Hf": 0.04, "Ti": 0.75, "Lu": 0.0}, "threshold_shift_V": 0.093, "largest_force_left_eV_per_angstrom": 0.573, "dopants": {"Lu": {"effective_coordination_number": 4.18, "oxygen_bond_angstrom": 2.175, "share_of_its_oxygens_on_Si": 0.22, "share_of_its_oxygens_on_Hf": 0.78}, "Ti": {"effective_coordination_number": 4.44, "oxygen_bond_angstrom": 1.891, "share_of_its_oxygens_on_Si": 0.24, "share_of_its_oxygens_on_Hf": 0.72}}, "Si_O_Si_bridges": 44, "oxygens_on_one_Si": 8, "O_O_bonds": 0}, "HSE06_on_that_structure": {"vacuum_step_hafnia_less_silica_eV": -1.7, "slab_gap_eV": 4.2}, "structure_from_the_learned_potentials": {"cell_angstrom": [10.5, 10.5, 29.0], "elements": "O Si Si O O Si Si O O Si O O Si O O O O O Si O O O O O O O O O Si O O Si O O O Si Si O O O Si O O O Si O O Si O O Si Si Si O Si O O O O Si O O Si Si Si O Si Si O O O O Hf Hf O Hf Hf O O O Hf Hf O O O O O O O O O O Hf O O O Hf Hf Hf O O O O O O Hf O Hf O O O O O O O O O Hf Hf Hf O O O Hf O O O Hf O O Hf Hf Hf O O Hf O O Hf O O Hf O Hf O O O O Ti O O O O Lu Lu O O O O O Ti Ti O Ti Ti Ti O", "tags": "10001011111010010011000010101010111011110000100001011100011010100010011012111211221212221212222112122111222112121122222121111112121121222211112211111111111111111111111", "positions_angstrom": [[10.304, 0.263, 9.891], [2.773, 7.508, 6.207], [5.548, 6.995, 7.011], [3.584, 1.217, 7.952], [2.011, 1.762, 10.111], [3.217, 6.475, 8.717], [10.264, 4.976, 10.724], [1.523, 9.862, 17.893], [3.78, 10.397, 10.239], [4.163, 10.04, 11.781], [8.217, 2.515, 9.323], [2.497, 7.604, 7.806], [0.779, 1.037, 10.974], [8.548, 8.969, 6.049], [0.393, 4.509, 6.786], [9.012, 7.182, 13.842], [6.854, 7.806, 7.523], [10.115, 5.268, 9.148], [3.483, 1.314, 9.554], [3.287, 8.659, 11.942], [9.142, 8.653, 8.619], [6.147, 5.694, 6.249], [2.276, 0.732, 5.819], [8.913, 0.657, 7.586], [1.311, 4.541, 11.005], [10.33, 0.14, 5.442], [1.386, 10.34, 11.898], [8.212, 4.478, 7.493], [8.115, 10.402, 14.243], [4.796, 1.503, 5.669], [9.104, 3.973, 11.252], [2.027, 4.667, 6.739], [2.81, 6.628, 10.275], [8.163, 10.21, 12.634], [4.79, 2.202, 9.955], [0.05, 9.358, 9.04], [5.245, 3.728, 9.69], [3.764, 0.583, 12.963], [5.785, 10.019, 11.821], [0.974, 7.937, 12.799], [6.69, 4.342, 6.95], [7.545, 0.778, 5.326], [4.416, 7.71, 6.055], [2.776, 3.269, 6.33], [7.156, 0.319, 11.49], [5.593, 3.934, 8.092], [2.401, 5.958, 5.771], [9.656, 5.201, 7.601], [9.346, 6.672, 6.99], [7.312, 1.936, 11.746], [8.824, 0.057, 6.054], [2.788, 5.222, 11.118], [10.381, 6.769, 13.074], [0.958, 8.499, 10.122], [1.202, 10.078, 6.147], [2.55, 5.073, 8.227], [4.798, 6.534, 8.371], [9.959, 6.29, 11.599], [4.009, 4.497, 10.362], [6.364, 1.635, 6.083], [6.567, 4.124, 10.536], [6.475, 1.238, 7.665], [7.828, 3.134, 10.772], [3.366, 1.736, 6.436], [7.773, 1.135, 8.648], [0.888, 9.844, 7.737], [1.669, 8.783, 11.594], [8.456, 7.984, 7.315], [6.737, 3.186, 5.838], [6.768, 1.475, 17.277], [7.451, 0.116, 9.897], [1.851, 8.677, 5.553], [3.424, 0.709, 18.486], [4.674, 2.148, 23.249], [2.874, 4.676, 19.991], [8.188, 8.748, 19.297], [2.786, 6.017, 18.307], [2.922, 1.0, 23.673], [7.583, 9.111, 15.127], [6.509, 9.834, 20.004], [2.92, 10.066, 22.145], [6.426, 10.064, 22.144], [7.905, 3.751, 17.897], [4.673, 3.401, 21.667], [1.267, 4.536, 17.724], [6.425, 8.692, 23.614], [9.924, 8.691, 23.625], [8.184, 8.653, 21.662], [8.721, 3.15, 15.042], [2.921, 6.253, 23.674], [2.907, 10.092, 20.069], [4.673, 0.677, 21.858], [9.921, 4.811, 22.15], [8.173, 5.929, 21.854], [6.424, 1.0, 23.672], [8.968, 7.026, 18.477], [8.048, 5.349, 19.164], [4.673, 7.399, 23.246], [2.137, 2.944, 16.521], [1.165, 8.653, 21.662], [8.176, 3.403, 21.665], [0.957, 6.946, 18.838], [6.356, 4.49, 20.005], [4.423, 9.59, 17.716], [1.172, 0.68, 21.856], [2.92, 4.812, 22.152], [4.672, 5.926, 21.859], [0.812, 3.481, 19.514], [4.942, 1.745, 19.216], [6.425, 3.441, 23.62], [3.26, 7.544, 19.579], [8.175, 0.68, 21.853], [1.921, 6.96, 16.456], [9.798, 4.812, 20.002], [1.172, 3.402, 21.669], [2.919, 8.692, 23.613], [6.423, 6.251, 23.672], [8.175, 2.147, 23.247], [6.423, 4.813, 22.149], [6.271, 10.202, 16.437], [4.674, 8.652, 21.662], [4.673, 9.808, 15.218], [4.054, 6.876, 14.913], [3.457, 8.45, 16.124], [6.732, 7.076, 19.656], [10.021, 2.106, 19.383], [10.003, 9.443, 20.018], [8.175, 7.399, 23.245], [2.001, 2.118, 14.55], [9.919, 3.439, 23.623], [1.386, 8.738, 19.614], [5.195, 8.287, 19.287], [1.17, 7.4, 23.246], [8.855, 10.452, 17.951], [9.92, 6.247, 23.674], [9.923, 10.061, 22.147], [9.923, 0.996, 23.674], [1.171, 5.928, 21.858], [4.632, 3.634, 19.516], [6.802, 8.774, 17.726], [3.128, 5.413, 12.678], [10.429, 10.415, 16.736], [2.923, 3.442, 23.625], [1.172, 2.146, 23.252], [0.716, 5.698, 13.991], [9.902, 8.344, 16.367], [2.083, 9.766, 15.262], [2.339, 2.39, 18.612], [2.542, 5.8, 14.351], [5.934, 4.032, 15.646], [6.678, 6.518, 15.897], [7.077, 0.996, 14.868], [0.045, 1.97, 12.031], [8.027, 1.735, 19.042], [10.377, 2.176, 14.097], [9.362, 5.877, 16.211], [0.438, 1.846, 16.502], [3.536, 1.443, 16.485], [4.454, 7.038, 17.44], [3.022, 4.497, 15.431], [5.124, 5.623, 16.097], [3.149, 0.628, 14.684], [9.642, 0.241, 14.751], [8.333, 7.279, 15.505], [7.334, 2.933, 16.076], [0.051, 6.816, 17.142], [4.303, 4.592, 17.758]]}, "structure_after_r2SCAN": {"cell_angstrom": [10.5, 10.5, 29.0], "elements": "O Si Si O O Si Si O O Si O O Si O O O O O Si O O O O O O O O O Si O O Si O O O Si Si O O O Si O O O Si O O Si O O Si Si Si O Si O O O O Si O O Si Si Si O Si Si O O O O Hf Hf O Hf Hf O O O Hf Hf O O O O O O O O O O Hf O O O Hf Hf Hf O O O O O O Hf O Hf O O O O O O O O O Hf Hf Hf O O O Hf O O O Hf O O Hf Hf Hf O O Hf O O Hf O O Hf O Hf O O O O Ti O O O O Lu Lu O O O O O Ti Ti O Ti Ti Ti O", "tags": "10001011111010010011000010101010111011110000100001011100011010100010011012111211221212221212222112122111222112121122222121111112121121222211112211111111111111111111111", "positions_angstrom": [[10.356, 0.247, 9.906], [2.773, 7.508, 6.207], [5.548, 6.995, 7.011], [3.584, 1.217, 7.952], [2.187, 1.548, 10.172], [3.217, 6.475, 8.717], [10.257, 4.955, 10.719], [2.128, 9.995, 17.454], [4.1, 10.252, 10.04], [4.385, 9.927, 11.602], [8.21, 2.517, 9.31], [2.497, 7.604, 7.806], [0.893, 0.921, 10.988], [8.548, 8.969, 6.049], [0.393, 4.509, 6.786], [9.353, 7.237, 14.041], [6.854, 7.806, 7.523], [10.115, 5.268, 9.148], [3.639, 1.206, 9.539], [3.414, 8.631, 11.806], [9.142, 8.653, 8.619], [6.147, 5.694, 6.249], [2.276, 0.732, 5.819], [8.913, 0.657, 7.586], [1.305, 4.502, 10.984], [10.33, 0.14, 5.442], [1.394, 10.189, 11.932], [8.212, 4.478, 7.493], [8.574, 10.65, 13.942], [4.796, 1.503, 5.669], [9.121, 3.926, 11.255], [2.027, 4.667, 6.739], [2.803, 6.597, 10.271], [8.515, 10.306, 12.37], [4.897, 2.15, 9.951], [0.05, 9.358, 9.04], [5.272, 3.694, 9.678], [3.937, 0.635, 12.594], [5.998, 9.867, 11.829], [1.267, 7.668, 12.76], [6.69, 4.342, 6.95], [7.545, 0.778, 5.326], [4.416, 7.71, 6.055], [2.776, 3.269, 6.33], [7.279, 0.279, 11.414], [5.593, 3.934, 8.092], [2.401, 5.958, 5.771], [9.656, 5.201, 7.601], [9.346, 6.672, 6.99], [7.277, 1.903, 11.676], [8.824, 0.057, 6.054], [2.794, 5.157, 11.052], [10.51, 6.638, 13.118], [0.976, 8.457, 10.101], [1.202, 10.078, 6.147], [2.55, 5.073, 8.227], [4.798, 6.534, 8.371], [9.968, 6.241, 11.656], [3.977, 4.416, 10.272], [6.364, 1.635, 6.083], [6.574, 4.14, 10.536], [6.475, 1.238, 7.665], [7.82, 3.128, 10.76], [3.366, 1.736, 6.436], [7.773, 1.135, 8.648], [0.888, 9.844, 7.737], [1.778, 8.674, 11.541], [8.456, 7.984, 7.315], [6.737, 3.186, 5.838], [7.161, 1.504, 16.954], [7.476, 0.067, 9.823], [1.851, 8.677, 5.553], [4.013, 0.858, 18.11], [5.195, 2.277, 22.824], [3.415, 4.832, 19.598], [8.753, 9.044, 18.849], [3.212, 6.125, 17.962], [3.444, 1.128, 23.248], [7.983, 9.345, 14.737], [6.991, 9.912, 19.536], [3.442, 10.194, 21.72], [6.948, 10.193, 21.719], [8.296, 3.737, 17.489], [5.195, 3.53, 21.242], [1.746, 4.656, 17.379], [6.947, 8.82, 23.189], [10.445, 8.819, 23.2], [8.706, 8.782, 21.237], [9.07, 3.363, 14.783], [3.443, 6.381, 23.249], [3.45, 10.222, 19.658], [5.195, 0.805, 21.433], [10.442, 4.939, 21.725], [8.694, 6.058, 21.429], [6.946, 1.128, 23.247], [9.652, 7.31, 18.613], [8.555, 5.572, 18.594], [5.194, 7.527, 22.82], [2.712, 3.133, 16.22], [1.687, 8.781, 21.237], [8.697, 3.532, 21.24], [1.493, 7.158, 18.397], [6.933, 4.567, 19.562], [5.036, 9.685, 17.393], [1.694, 0.808, 21.431], [3.441, 4.94, 21.727], [5.193, 6.055, 21.434], [1.267, 3.557, 19.134], [5.504, 1.891, 18.888], [6.946, 3.569, 23.195], [3.736, 7.652, 19.238], [8.697, 0.808, 21.428], [2.105, 7.124, 15.975], [10.265, 4.899, 19.521], [1.694, 3.53, 21.244], [3.44, 8.82, 23.188], [6.945, 6.38, 23.247], [8.697, 2.275, 22.822], [6.945, 4.941, 21.724], [6.668, 10.312, 16.042], [5.196, 8.78, 21.237], [4.979, 9.961, 14.878], [4.135, 7.22, 14.413], [3.707, 8.627, 15.77], [7.114, 7.109, 19.085], [10.489, 2.195, 19.051], [10.566, 9.732, 19.61], [8.696, 7.527, 22.82], [2.538, 2.416, 14.255], [10.44, 3.567, 23.198], [1.894, 8.935, 19.202], [5.643, 8.374, 18.98], [1.691, 7.528, 22.821], [9.355, 10.712, 17.592], [10.442, 6.376, 23.249], [10.445, 10.189, 21.722], [10.444, 1.124, 23.25], [1.692, 6.056, 21.433], [5.181, 3.775, 19.142], [7.532, 8.724, 17.085], [3.216, 5.364, 12.575], [10.946, 10.652, 16.381], [3.444, 3.57, 23.2], [1.694, 2.274, 22.826], [0.835, 5.473, 13.935], [10.305, 8.576, 16.301], [2.369, 10.037, 14.914], [2.883, 2.507, 18.289], [2.686, 6.087, 14.138], [6.27, 4.129, 15.287], [6.758, 6.729, 15.276], [7.462, 1.205, 14.527], [0.253, 1.98, 11.971], [8.44, 1.969, 18.716], [10.848, 2.623, 13.919], [9.157, 6.149, 16.595], [0.977, 2.086, 16.2], [4.067, 1.593, 16.146], [4.701, 7.129, 16.951], [3.487, 4.825, 15.207], [5.293, 5.586, 15.668], [3.527, 0.809, 14.348], [10.055, 0.543, 14.497], [8.276, 7.581, 15.534], [7.692, 3.006, 15.759], [0.316, 7.014, 16.928], [4.767, 4.681, 17.368]]}, "run_times": ["melt and quench of 2 cells with the learned potential PET-MAD, 64 runs (167 atoms): 2,076 to 5,847 s each on 4 vCPUs (AMD EPYC, Intel Xeon).", "r²SCAN relaxation, 128 runs (167 atoms): 122 to 1,165 s each on 16 vCPUs (AMD EPYC, Intel Xeon).", "HSE06 single point, 4 runs (167 atoms): 754 to 1,381 s each on 16 vCPUs (Intel Xeon)."]}